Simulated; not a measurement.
{"material": "A free film of tetragonal (P4₂/nmc) HfO2 with (100) faces, 8 layers of cations thick, at its crystal's own lattice, with 1 × (O added as a peroxide) on each face of the cell", "series": ["A free film of tetragonal (P4₂/nmc) HfO2 with (100) faces, 8 layers of cations thick, at its crystal's own lattice, with both faces ended alike. What changes is the ending.", "A free film of HfO2 with faces that come from the fluorite cube's {110}, 8 layers of cations thick, at its crystal's own lattice, with 1 × (O added as a peroxide) on each face of the cell. What changes is the phase and its face.", "A free film of a compound in the phase tetragonal (P4₂/nmc) with (100) faces, 8 layers of cations thick, at its crystal's own lattice, with 1 × (O added as a peroxide) on each face of the cell. What changes is the compound.", "A free film of tetragonal (P4₂/nmc) HfO2 with (100) faces, 8 layers of cations thick, at its crystal's own lattice, with n × (O added as a peroxide) on each face of the cell. What changes is the number n."], "method": "Plane-wave PAW DFT in VASP 6.6.1, with static nuclei and a 600 eV cutoff, on a neutral periodic film of Hf16O34 with 14 Å of vacuum and a dipole correction. It was cut from the crystal's r²SCAN+rVV10 structure (indexed on a cell of 3.565, 3.565 and 5.157 Å at 90.0°, 90.0° and 90.0°), with a face of 5.157 × 7.131 Å at 90.0°. Energies are on a 2×1 k-mesh that is shifted off Γ. Levels are on a 2×2 one with Γ, which can miss a band's edge, and so are HSE06's energies, as differences from r²SCAN+rVV10's. One-shot HSE06 is HSE06's energy and levels on r²SCAN+rVV10's orbitals, without self-consistency. There is no vibrational energy, substrate or electrode. The learned potential PET-MAD, with an electrostatic term of ours, relaxed 369 arrangements of a face on 1 cut of the crystal, with the inside held, and then 53 whole films. With its steps, r²SCAN+rVV10 relaxed 3 structures, and this is the lowest that keeps the phase. The others ended -1.39 and -1.39 eV from it. One that only DFT keeps may have little or no barrier against leaving its phase. No larger cell was searched, and no other phase unless the film fell into it. Every atom was free, with no symmetry. The other functionals' values are single points on that structure and on its crystal's. By our own marks, a film keeps its phase if at most a twentieth of its middle layers' bonds break, as few are new, and as vectors they lie within 0.3 Å of the crystal's on average, and keep 40% of the differences between their lengths. A bond that moves by over 1.2 Å counts as broken.", "known_errors": ["We have no measured energy for this sort of ending.", "The crystals' ionisation energies in HSE06, one-shot or self-consistent, against 9 from photoemission on oxides and GaN: 7% off on average (our mark is 10%), and 3 are too large in size; the changes between them are 71% off (mark 50%), and 24 of 27 go the right way. This missed our marks.", "A search with twice the effort, from another seed, found a lower form, by over 0.02 J/m², in 3 of 34 films with an ending or moved ions that keep their phase. The largest gain was 0.09 J/m², or 8% of their mean surface energy.", "The records give the forms so found, but a film with no such start may have missed as much.", "In PBEsol, Quantum ESPRESSO's energies for each area differ from VASP's by 1.1% on average, in 82 of our bare films.", "On average over the 348 of our bare HfO2 films that had both, one-shot HSE06 differs from self-consistent HSE06 by 0.3% in the energy for each area, +0.05 eV (+0.6%) in the ionisation energy and +0.13 eV (+2.5%) in the gap.", "Another code, our DFT code, with its own PAW files, puts the polar, antipolar and tetragonal crystals' r²SCAN+rVV10 energies over the monoclinic's within 2.1 meV per cation of VASP's, and within 3.5%."], "doubts": ["Some of these results are doubtful; see the notes after them."], "thickness_at_the_crystal's_density_nm": 1.43, "r²SCAN+rVV10_phase": "Of the 96 bonds that its middle has as cut, it has broken 2, and it has made 0 new. As vectors they lie 0.24 Å from the crystal's, and have 71% of the differences between their lengths. The coordination there is 7.0. So it keeps its phase. It is only metastable, as another film that was found lies 1.39 eV a cell (87 meV per cation) lower in r²SCAN+rVV10, at the same lattice. Of the 96 bonds that that one's middle has as cut, it has broken 12, and it has made 0 new. As vectors they lie 0.40 Å from the crystal's, and have 133% of the differences between their lengths. The coordination there is 6.4. So it has left its phase, as it was cut. Of the compound's crystals that we calculated, each turned and strained to fit, the nearest to its middle is tetragonal (P4₂/nmc), with the atoms a root-mean-square 0.23 Å off, and the next is cubic P-43m (the rhombohedral R3m phase before any strain), at 0.30 Å. That is no close fit.", "energies": {"about": "The film's energy over that of its crystal and the gases, for the area of its two faces, so it's their mean. The cell takes up 1 O2, as free molecules at 0 K.", "surface_energy_J_per_m2": {"r²SCAN+rVV10": 1.948, "r²SCAN": 1.743, "PBEsol": 1.549, "LDA": 1.648, "one-shot HSE06": 1.683, "HSE06": 1.679, "spread_as_percent_of_the_main_value": 20}, "the_compound's_usual_phase": "monoclinic (P2₁/c)", "the_film's_energy_over_that_phase's_crystal_and_the_gases_meV_per_cation": {"r²SCAN+rVV10": 686.6, "r²SCAN": 647.4, "PBEsol": 579.2, "LDA": 587.3, "one-shot HSE06": 638.4, "HSE06": 636.5}, "its_own_crystal's_part_of_that_meV_per_cation": {"r²SCAN+rVV10": 127.8, "r²SCAN": 147.5, "PBEsol": 134.8, "LDA": 114.6, "one-shot HSE06": 155.5, "HSE06": 154.7}, "coverage": "2.72 × (O added as a peroxide) per nm²", "energy_of_the_change_from_the_bare_film_eV": {"for": "each (O added as a peroxide)", "r²SCAN+rVV10": 0.703, "r²SCAN": 0.912, "PBEsol": 0.733, "LDA": 0.357, "one-shot HSE06": 1.164, "HSE06": 1.172, "methods_agree_on_the_sign": "yes"}}, "r²SCAN+rVV10_stress": {"about": "The film's stress beyond its crystal's, as the mean of its two faces. It's positive where a face would shrink, and x is along the cell's first axis.", "surface_stress_N_per_m": {"xx": -0.04, "yy": 5.48, "xy": -0.06}}, "levels_eV": {"the_top's_vacuum_over_the_bottom's": {"r²SCAN+rVV10": 0.0, "r²SCAN": 0.0, "PBEsol": 0.0, "LDA": 0.0, "HSE06": 0.0}, "about_the_edges": "Against the vacuum beside each face. The film's own edges are its last filled and first empty levels, wherever in the film they lie. The crystal's edges are those of the bulk, placed by the mean potential at the middle layers' cations, so they leave out surface states and confinement.", "the_film's_own_edges": {"r²SCAN+rVV10": {"top": {"ionisation_energy": 6.41, "electron_affinity": 2.35}, "bottom": {"ionisation_energy": 6.41, "electron_affinity": 2.35}, "gap": 4.06}, "one-shot HSE06": {"top": {"ionisation_energy": 7.25, "electron_affinity": 1.89}, "bottom": {"ionisation_energy": 7.25, "electron_affinity": 1.89}, "gap": 5.36}, "HSE06": {"top": {"ionisation_energy": 7.21, "electron_affinity": 1.96}, "bottom": {"ionisation_energy": 7.21, "electron_affinity": 1.96}, "gap": 5.25}}, "the_crystal's_edges": {"r²SCAN+rVV10": {"top": {"ionisation_energy": 7.07, "electron_affinity": 1.9}, "bottom": {"ionisation_energy": 7.07, "electron_affinity": 1.9}, "gap": 5.17}, "one-shot HSE06": {"top": {"ionisation_energy": 7.78, "electron_affinity": 1.44}, "bottom": {"ionisation_energy": 7.78, "electron_affinity": 1.44}, "gap": 6.34}, "HSE06": {"top": {"ionisation_energy": 7.77, "electron_affinity": 1.53}, "bottom": {"ionisation_energy": 7.77, "electron_affinity": 1.53}, "gap": 6.24}}, "a_triplet's_energy_over_this_state_in_r²SCAN+rVV10": "about 3.7. "}, "r²SCAN+rVV10_structure": {"about": "Coordinations are Hoppe's effective ones, with their weighted bond lengths. An anion's charge is Bader's, with its hydrogens'. A face's anions are those down to 1.2 Å under its outer layer of cations.", "space_group_within_0.05_A": "P-1", "its_cut_leaves_two_like_faces": true, "the_crystal": {"coordination": 6.8, "bond_A": 2.143, "bader_charge_e": 2.67, "anions": ["8 O on 4 cations at 2.21 Å, -1.34 e"]}, "layers_of_cations_from_the_top": {"coordination": [5.7, 7.2, 7.1, 6.8, 6.8, 7.1, 7.2, 5.7], "bond_A": [2.092, 2.161, 2.157, 2.151, 2.151, 2.157, 2.161, 2.092], "bader_charge_e": [2.59, 2.65, 2.68, 2.68, 2.68, 2.68, 2.65, 2.59]}, "spacings_between_them_A": [1.446, 1.976, 1.722, 1.831, 1.722, 1.976, 1.446], "their_changes_from_the_crystal's_percent": [-18.9, 10.9, -3.4, 2.7, -3.4, 10.9, -18.9], "each_face's_anions_and_any_foreign_ones_inside": {"top": ["1 O on 2 cations at 1.99 Å, -1.25 e", "2 O on 3 cations at 2.11 Å, -1.30 e", "2 O of a peroxide on 2 cations at 2.19 Å, -0.68 e"], "bottom": ["1 O on 2 cations at 1.99 Å, -1.25 e", "2 O on 3 cations at 2.11 Å, -1.30 e", "2 O of a peroxide on 2 cations at 2.19 Å, -0.68 e"]}, "cell_A": [[5.157, 0.0, 0.0], [0.0, 7.131, 0.0], [0.0, 0.0, 27.1]], "fractional_positions": {"O": "0.9739 0.5017 0.7426; 0.3160 0.0023 0.7372; 0.4472 0.6039 0.7363; 0.4465 0.3975 0.7362; 0.8383 0.0008 0.7318; 0.8012 0.2677 0.6674; 0.8010 0.7347 0.6670; 0.2977 0.7779 0.6606; 0.2955 0.2254 0.6600; 0.2177 0.5038 0.6067; 0.6929 0.0036 0.6034; 0.7220 0.4975 0.5966; 0.1772 0.9975 0.5860; 0.2935 0.2650 0.5362; 0.7907 0.7597 0.5335; 0.7878 0.2402 0.5322; 0.2891 0.7372 0.5309; 0.2097 0.0128 0.4691; 0.7112 0.5098 0.4678; 0.7082 0.9902 0.4666; 0.2055 0.4849 0.4638; 0.3218 0.7524 0.4140; 0.7771 0.2524 0.4034; 0.8060 0.7465 0.3966; 0.2815 0.2462 0.3933; 0.2036 0.5247 0.3401; 0.2015 0.9721 0.3394; 0.6982 0.0153 0.3331; 0.6980 0.4823 0.3326; 0.6608 0.7492 0.2682; 0.0527 0.3525 0.2638; 0.0519 0.1461 0.2638; 0.1832 0.7477 0.2628; 0.5252 0.2483 0.2574", "Hf": "0.0740 0.2413 0.7237; 0.0753 0.7616 0.7236; 0.5649 0.0016 0.6772; 0.5157 0.5008 0.6633; 0.0008 0.7506 0.5973; 0.0065 0.2491 0.5973; 0.4965 0.9988 0.5354; 0.5085 0.5031 0.5322; 0.9904 0.2469 0.4679; 0.0024 0.7512 0.4646; 0.4926 0.5009 0.4027; 0.4982 0.9993 0.4027; 0.9834 0.2492 0.3367; 0.9342 0.7484 0.3228; 0.4239 0.9884 0.2764; 0.4252 0.5087 0.2764"}}, "notes_on_the_results": {"doubts": ["Any faces with which it leaves its phase are passed over, so its faces needn't be those that it has at other thicknesses.", "No barrier towards the lower film was calculated, so this one may only rest on a shoulder on the way there.", "The bare film leaves this phase, so the energy of the change from it includes that, and is only rough. "]}, "run_times": ["a crystal's r²SCAN+rVV10 relaxation in VASP, with steps from PET-MAD, 6 runs (12 atoms): 264 to 519 s each on 8 vCPUs (AMD EPYC).", "a search of the faces with the learned potential PET-MAD, 5 runs (48 to 50 atoms): 179 to 568 s each on 16 vCPUs (AMD EPYC, Intel Xeon).", "a film's r²SCAN+rVV10 relaxation in VASP, with steps from PET-MAD, 10 runs (48 to 50 atoms): 570 to 2,227 s each on 16 vCPUs (AMD EPYC, Intel Xeon).", "relaxations with the learned potential PET-MAD, 3 runs (48 to 50 atoms): 34 to 108 s each on 8 vCPUs (AMD EPYC, Intel Xeon).", "a film's single points in VASP, in r²SCAN+rVV10, r²SCAN, PBEsol and the LDA, with Bader's charges by critic2, 2 runs (48 to 50 atoms): 499 to 603 s each on 16 vCPUs (AMD EPYC).", "a film's r²SCAN+rVV10 single point in VASP, as a triplet (50 atoms): 1,817 s on 16 vCPUs (Intel Xeon).", "a film's one-shot HSE06 single point in VASP, after one in r²SCAN+rVV10, 2 runs (48 to 50 atoms): 631 to 656 s each on 16 vCPUs (AMD EPYC, Intel Xeon).", "a film's HSE06 single point in VASP, after one in r²SCAN+rVV10, 2 runs (48 to 50 atoms): 2,950 to 5,192 s each on 32 vCPUs (AMD EPYC).", "a crystal's single points in VASP, in r²SCAN+rVV10, r²SCAN, PBEsol and the LDA, with Bader's charges by critic2, 2 runs (12 atoms): 150 to 288 s each on 8 vCPUs (AMD EPYC).", "a crystal's one-shot HSE06 single point in VASP, after one in r²SCAN+rVV10, 3 runs (12 atoms): 135 to 212 s each on 8 vCPUs (AMD EPYC).", "a crystal's HSE06 single point in VASP, after one in r²SCAN+rVV10, 3 runs (12 atoms): 583 to 969 s each on 32 vCPUs (AMD EPYC).", "a crystal's r²SCAN+rVV10 relaxation in VASP, with steps from PET-MAD, 3 runs (12 to 24 atoms): 415 to 482 s each on 16 vCPUs (AMD EPYC).", "a crystal's single points in VASP, in r²SCAN+rVV10, r²SCAN, PBEsol and the LDA, with Bader's charges by critic2 (12 atoms): 176 s on 16 vCPUs (AMD EPYC).", "a molecule's r²SCAN+rVV10 relaxation in VASP, with steps from PET-MAD, and its single points in the other functionals (2 atoms): 832 s on 16 vCPUs (AMD EPYC)."]}